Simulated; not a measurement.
{"formula": "NaBr", "space_group": "Fm-3m", "property": "the elastic constants, and the bulk, shear and Young's moduli", "method": {"name": "small strains, starting from the crystal as relaxed in r²SCAN+D4", "program": "our DFT code", "run_in": "r²SCAN+D4", "as_run": ["Our DFT code strained the relaxed crystal, in r²SCAN+D4."], "in_general": "The cell is strained slightly along each independent direction, its atoms are relaxed, and the elastic constants are read from the stresses, in the ground state's own method and magnetic order. The moduli are Hill's means for a dense polycrystal at 0 K. They say how a perfect crystal gives at first, and nothing of when it yields or breaks. Our DFT code, VASP or ABINIT gives the forces and stresses, and our own scripts fit the constants to them. Outside our DFT code they also relax the atoms, and they correct VASP's stress for its cutoff."}, "notes": ["Our DFT code strained the relaxed crystal, in r²SCAN+D4."], "values": {"bulk_modulus_in_GPa": 23, "shear_modulus_in_GPa": 14, "Young's_modulus_in_GPa": 35}, "structure": {"cell": {"a": 5.924}, "sites": [["Na", "4a", 0, 0, 0], ["Br", "4b", 0.5, 0.5, 0.5]], "relaxed_in": "r²SCAN+D4", "starting_structure": "a measured one from the Crystallography Open Database"}, "notes_on_the_results": {"notes": ["Elastic constants in GPa (atoms relaxed under strains of about 1%): C₁₁ = 50.0, C₁₂ = 9.8, C₄₄ = 11.0.", "A polycrystal, by Hill's mean: bulk modulus 23.2 GPa, shear modulus 14.0 GPa, Young's modulus 35.1 GPa, Poisson's ratio 0.25.", "A scan of these strained cells with the program dftd4 found no sharp step in D4."]}, "run_times": {"this_calculation": ["Our DFT code, r²SCAN+D4 relaxation in a fixed cell for the elastic constants, 3 runs (2 atoms, 7×7×7 k-mesh, 1 step): 1 to 3 s each on 4 vCPUs (Intel Xeon), summing to 6 s.", "dftd4, D4 dispersion coefficients under strain (2 atoms): 1 s on 4 vCPUs (AMD EPYC).", "Together these used 28 vCPU-seconds."]}}